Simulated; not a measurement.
{"formula": "RbAg2SbS4", "space_group": "P3_221", "property": "relaxed structure and ground state", "method": {"name": "rev-vdW-DF2", "program": "VASP 6.6.1", "in_general": "The crystal is relaxed with density functional theory in VASP, a plane-wave PAW code, using rev-vdW-DF2, a nonlocal van der Waals functional, with spin. DFT starts from a learned potential's guess (PET-MAD or PET-OMat) where that lies near the starting structure, and from the starting structure too where the guess goes far. A few collinear magnetic orders are tried wherever a moment survives, and the relaxation keeps the starting symmetry unless such an order lowers it. All this is at 0 K, for perfectly ordered crystals, without zero-point energy, spin–orbit coupling or a Hubbard U. VASP gives the energies, forces and stresses, and our own optimiser moves the atoms and the cell, with the stress corrected for the finite cutoff."}, "values": {"volume_Å3_per_atom": 26.59, "density_g_per_cm3": 4.3, "formation_energy_eV_per_atom": -0.401, "band_gap_eV": 0.5, "least_direct_gap_eV": 0.64, "magnetic_order": "none"}, "structure": {"cell": {"a": 6.641, "c": 16.706}, "sites": [["Rb", "3a", 0.4446, 0, "2/3"], ["Ag", "6c", 0.0946, 0.387, 0.5715], ["Sb", "3b", 0.282, 0, "1/6"], ["S", "6c", 0.0204, 0.5009, 0.949], ["S", "6c", 0.0953, 0.7575, 0.5068]], "relaxed_in": "rev-vdW-DF2", "starting_structure": "a measured one from the Crystallography Open Database", "before_relaxation": {"space_group": "P3_221", "cell": {"a": 6.63, "c": 16.7}, "sites": [["Rb", "3a", 0.443, 0, "2/3"], ["Ag", "6c", 0.0979, 0.3807, 0.5705], ["Sb", "3b", 0.2782, 0, "1/6"], ["S", "6c", 0.0198, 0.4934, 0.9467], ["S", "6c", 0.0924, 0.7598, 0.5079]]}}, "measured": ["Measured at an unlisted temperature: a = 6.630 Å and c = 16.700 Å (Schimek et al., Journal of Solid State Chemistry, 1996; COD 1509707). The relaxed volume is 0.4% larger. In the measured cell, the relaxed fractional coordinates put every atom within 0.07 Å of its measured place."], "notes_on_the_results": {"notes": ["Relaxed RbAg₂SbS₄: space group P3_221, 24 atoms in the primitive cell, 26.59 Å³ per atom, 4.30 g/cm³", "Neighbours: Rb has 8 S at 3.37 to 3.49 Å. Ag has 4 S (2 at 2.48, 1 at 2.69 and 1 at 2.72 Å) [AgS₄, with angles of 91 to 146°]. Sb has 4 S (2 at 2.38 and 2 at 2.39 Å) [SbS₄ tetrahedron]. S1 has 1 Sb at 2.38 Å, 2 Ag at 2.48 and 2.72 Å and 2 Rb at 3.39 and 3.49 Å. S2 has 1 Sb at 2.39 Å, 2 Ag at 2.48 and 2.69 Å and 2 Rb at 3.37 and 3.44 Å. The shortest Ag–Sb distance is 3.78 Å and Rb–Ag 3.88 Å.", "DFT ends in this structure both from the starting structure and from a learned potential's guess.", "Formation energy: −0.401 eV per atom, from bcc Rb (space group Im-3m), fcc Ag (space group Fm-3m), rhombohedral Sb (space group R-3m) and orthorhombic S₈ (space group Fddd).", "Magnetism: no moments survive from a start with parallel spins.", "Band gap (rev-vdW-DF2): 0.50 eV, indirect, from A to Γ. At their nearest, the two edges' k-points lie 0.19 Å⁻¹ apart. The least direct gap is 0.64 eV, at a point near k = (0, 0, 0.11). Here k is in the reciprocal axes of the conventional cell."]}, "run_times": {"this_calculation": ["VASP, rev-vdW-DF2 single point, 5 runs (24 atoms): from 96 s (9 k-points, spin-polarised, light settings) to 5.7 min (50 k-points) on 32 vCPUs (AMD EPYC), summing to 20 min.", "The learned potential PET-OMat, finite-difference Hessian to precondition DFT's relaxation, 2 runs (24 atoms): 14 to 16 s each on 4 vCPUs (AMD EPYC).", "VASP, rev-vdW-DF2 relaxation, 2 runs (24 atoms): 4.0 min (9 k-points, 4 steps) and 14 min (36 k-points, 3 steps) on 32 vCPUs.", "VASP, rev-vdW-DF2 single point with band energies (24 atoms, 50 k-points, bands at 78 k-points): 31 min on 32 vCPUs (AMD EPYC).", "Together these used 37 vCPU-hours."]}}